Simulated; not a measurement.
{"formula": "CsGdZnS3", "space_group": "Cmcm", "property": "band gap", "method": {"name": "HSE06, without phonons or spin–orbit coupling", "program": "dft", "known_error": "In our tests on 150 semiconductors to which it gave 1 to 4 eV, HSE06 missed the measured gap by 0.3 eV on average, and was up to about 1 eV too narrow in ionic ones."}, "notes": ["Whether the gap is direct is judged in the zone of the magnetic cell, which is twice as large as the crystal's primitive cell and folds its bands.", "HSE06 with spin–orbit coupling isn't set up here for magnets.", "The remaining notes are on the crystal's structure and ground state.", "r²SCAN+rVV10 can choose the wrong magnetic order, or give one to a crystal that really has none."], "structure": {"cell": {"a": 4.021, "b": 15.247, "c": 10.623}, "sites": [["Cs", "4c", 0, 0.2613, 0.25], ["Gd", "4a", 0, 0, 0], ["Zn", "4c", 0, 0.5412, 0.25], ["S", "4c", 0, 0.9499, 0.25], ["S", "8f", 0, 0.3832, 0.5626]], "relaxed_in": "r²SCAN+rVV10", "starting_structure": "a calculated one, made by putting other elements into a structure from the Materials Project or the Crystallography Open Database and relaxing it with the learned potential PET-OMat"}, "values": {"band_gap_eV": 3.61, "gap_type": "indirect", "least_direct_gap_eV": 3.69, "band_gap_with_spin_orbit_eV": null}, "measured": ["Measured: band gap 3.7 eV."], "ground_state": {"method": "r²SCAN+rVV10", "program": "dft", "energy_above_hull_meV_per_atom": 0, "band_gap_eV": 3.01, "magnetic_order": "antiferromagnetic"}, "run_times": {"this_property": ["HSE06 single point with band energies (24 atoms, 8 k-points, bands at 6 k-points, spin-polarised): 48 s on 32 vCPUs (Intel Xeon)."]}}